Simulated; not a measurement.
{"formula": "Cu3Ag", "space_group": "C2/m", "property": "Bader charges", "method": {"name": "r²SCAN, with Bader's analysis of the density", "program": "our DFT code", "known_error": "In our tests on over 100 crystals, our DFT code's and VASP's mean charges of an element differed by 0.01 e in the median, and by about 0.3 e at most, in perchlorates, where our DFT code's match a calculation with all the electrons."}, "notes": ["Sites are numbered by element in the order of the structure's list, and are given only where an element's atoms differ by 0.05 e or more.", "A Bader charge is not an oxidation state: in a salt it's usually smaller, and in an alloy it also counts how the atoms share the space.", "Our own script averages the atoms' charges, and gives any maximum of the density on a bond between two like atoms of a non-metal or metalloid to those atoms.", "Electrons between the atoms, as in an electride, count as an atom's unless the density has a maximum there."], "caution": "The crystal's structure or ground state is in some doubt; see the notes after the results.", "values": {"mean_charges_e": {"Cu": 0.03, "Ag": -0.1}, "charges_of_unlike_sites_e": {"Cu1": 0.06, "Cu2": 0.04, "Cu3": 0.0}, "mean_basin_volumes_Å3": {"Cu": 12.0, "Ag": 15.8}}, "structure": {"cell": {"a": 17.321, "b": 2.679, "c": 4.473, "beta": 89.18}, "sites": [["Cu", "4i", 0.0786, 0, 0.2416], ["Cu", "4i", 0.192, 0, 0.5829], ["Cu", "4i", 0.3075, 0, 0.9199], ["Ag", "4i", 0.4419, 0, 0.2569]], "relaxed_in": "r²SCAN", "starting_structure": "a calculated one from the Open Quantum Materials Database"}, "ground_state": {"method": "r²SCAN", "program": "our DFT code", "energy_above_hull_meV_per_atom": 90, "magnetic_order": "none"}, "notes_on_the_results": {"notes": ["The remaining notes are on the crystal's structure and ground state.", "Another structure of this formula, one from OQMD in space group P4/nmm, lies 32 meV per atom below the crystal."]}, "run_times": {"this_property": ["Our DFT code, r²SCAN single point with Bader charges (8 atoms, 960 k-points): 21 s on 16 vCPUs (AMD EPYC)."]}}